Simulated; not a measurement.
{"step": "Ta((CH3)3CN)(HN(CH3)2)(N(CH3)2)(NH)* → Ta((CH3)3CN)(N(CH3)2)(NH)* + HN(CH3)2*", "face": "ε-TaN(10-11)", "about": "Part of a network of reactions for the thermal atomic layer deposition of TaN on itself. The slab was cut from the crystal at rev-vdW-DF2's lattice (a = 5.210, c = 2.913 Å), and is 9.2 Å thick, with its lowest 58% of atoms held and N outermost. In rev-vdW-DF2 it had the lowest surface energy of 12 endings with the film's own formula, of 4 low-index faces that aren't polar, each in its smallest cell. In rev-vdW-DF2's tests of this slab with Cl, CO and an adatom, a finer k-mesh than the energies' moved an energy of adsorption by up to 0.02 eV (0.7%), a wider cell (where the site was the same) by 0.006 eV (0.3%), and more held layers by 0.03 eV (1.1%), where the percentages are of those energies' mean size. Vibrations are taken on a rigid slab, so by the reduced mass the stretch of a bond to one of its N, other than H's, can be a quarter or more too low. The film is taken to be this form of the crystal, though it may grow in another, or be amorphous.", "method": "Plane-wave PAW DFT in our DFT code. rev-vdW-DF2 made the structures and vibrations, from starts that learned potentials proposed, and r²SCAN+rVV10, optB88-vdW and RPBE are single points on those structures. optB88-vdW is close kin to rev-vdW-DF2, so their agreement shows little, and RPBE has no dispersion, so it binds large fragments too weakly. A star marks what is adsorbed. Each fragment is alone in its cell on a clean face, where a film that grows is crowded and rough. Energies are electronic, with no zero-point energy unless they say so. The slab is Ta84N84, with its lowest 98 atoms held, in a cell of 1.96 nm² by 27.5 Å, with a dipole correction. Its k-mesh is 2×2 shifted for structures and 2×2 shifted for energies, which are extrapolated from a Gaussian smearing of 0.2 eV. Each energy had a search for lower electronic states. rev-vdW-DF2's also tested for a magnet, and the other methods have spin only where it found one. Wavenumbers are with the slab held still, so by the reduced mass the stretch of a bond to one of its atoms is too low, by up to about half where that atom is much the lighter. Reactants and products are each at their lowest found, and apart, from runs that aren't among those timed here. Atoms count as bonded within 1.22 times the sum of their covalent radii plus 0.1 Å, and hollows of different stacking aren't told apart.", "search": "The learned potential PET-MAD began 18 scans and 40 guesses with the bonds half made, and refined the lowest, which it also tried at 24 other places. Another learned potential climbed from 32 copies of the lowest tops. DFT tried 3 of the lowest paths, and a lower one may exist. Moves between sites and conformers are taken to be faster than the step. One calculator jumped between all these structures, which is the likely cause of any warning on its trajectory's energy.", "known_errors": ["Against 15 barriers of small molecules on Ru, Rh, Ir and NiAl, derived from measurements (three are those of functionals that match molecular beams, one of them RPBE), the mean absolute error was 0.41 eV (46% of the mean size) in rev-vdW-DF2, 0.50 (55%) in r²SCAN+rVV10, 0.35 (39%) in optB88-vdW and 0.16 (18%) in RPBE. On average rev-vdW-DF2 put the 7 from the gas 0.56 eV (77%) too low, the 5 splittings on the surface 0.29 eV (31%) too low and the 3 recombinations 0.28 eV (22%) too high. In rev-vdW-DF2, 29 differences between them of over 0.2 eV (0.87 on average) were 58% off, and 86% had the right sign. So rev-vdW-DF2 missed our pass mark (0.2 eV and 25%, with differences under 50% off and 85% right in sign). RPBE met it. Trends between faces are barely tested. No measured case had a halogen, a precursor or a large ligand, or was on Mo or a silicide.", "In all 26 whole reactions that were checked against tabulated enthalpies (of metal halides, carbonyls and RuO₄), all four methods put the way from the gaseous precursor to the film too far uphill, by a mean 1.6 to 1.9 eV a molecule (47% to 57% of the mean size). Their spread doesn't show this error, and how it's shared among the steps is unknown.", "A random 162 steps were searched again on PET-MAD alone, about three times as hard and from another seed. In rev-vdW-DF2 its top was over 0.1 eV lower (about 14% of a typical barrier) in 24, and that much higher in 11. Only 10 of the lower ones were converged saddles that lead to the products, and those were at most 0.5 eV lower.", "As a test of the program alone, VASP made r²SCAN+rVV10 single points on the same structures for 1099 steps of smaller fragments without spin. Its barriers differed from our DFT code's by a mean 0.004 eV (0.6% of their mean size), and by at most 0.03."], "outcome": "On the lowest proposed path DFT couldn't converge this step's saddle, so the barrier is only an estimate, which may be too high or too low. The top is no stationary point: DFT relaxed it with its reacting coordinates held where PET-MAD's path was highest, and with springs on any other bond within the adsorbate that was about to part. ", "reaction_energy_eV": {"rev-vdW-DF2": -1.12, "r²SCAN+rVV10": -1.15, "optB88-vdW": -1.11, "RPBE": -1.35, "range": "0.24 eV, 20% of their mean size (0.04 eV without RPBE)", "signs": "agree"}, "in_rev-vdW-DF2": {"apart": {"Ta((CH3)3CN)(HN(CH3)2)(N(CH3)2)(NH)*": "Ta to 1 N and 4 Ta; N to 1 Ta; N to 2 Ta", "Ta((CH3)3CN)(N(CH3)2)(NH)*": "Ta to 1 N and 4 Ta; N to 1 Ta; N to 2 Ta", "HN(CH3)2*": "N to 1 Ta"}, "at_the_top": {"bonds_to_the_slab_Å": {"Ta1–N(s)": [2.06, 2.33], "Ta1–Ta(s)": [2.89, 3.24, 3.31, 3.64], "C11–Ta(s)": [2.78], "N30–Ta(s)": [2.22], "N35–Ta(s)": [2.17, 2.23]}, "own_bonds_Å": {"C2–C6": 1.54, "C6–C7": 1.54, "C6–C11": 1.56, "Ta1–N15": 1.81, "C6–N15": 1.43, "C16–N20": 1.45, "N20–C22": 1.46, "Ta1–N30": 2.21, "C26–N30": 1.49, "N30–C31": 1.48, "Ta1–N35": 2.16}, "bader_charge_e": -0.38, "bader_charges_e": {"Ta1": 2.17, "C2": 0.03, "C6": 0.43, "C7": 0.03, "C11": -0.06, "N15": -1.18, "C16": 0.36, "N20": -1.01, "C22": 0.34, "C26": 0.28, "N30": -1.21, "C31": 0.28, "N35": -1.43}, "work_function_eV": {"clean": 4.27, "with_it": 3.71}, "d_band_centre_of_the_bonded_atoms_when_clean_eV": 0.89, "largest_move_of_a_slab_atom_Å": 0.17, "wavenumbers_cm-1": "45i 31 42 55 70 77 81 92 93 95 110 138 151 161 174 185 210 223 235 238 245 255 267 274 281 283 320 330 368 379 407 430 459 485 497 532 539 591 618 775 807 851 854 884 899 935 945 979 996 1003 1021 1055 1070 1084 1110 1128 1134 1143 1161 1197 1202 1210 1223 1276 1339 1345 1359 1362 1380 1401 1403 1407 1409 1423 1426 1430 1432 1432 1434 1440 1442 1446 1457 1481 1483 2711 2747 2812 2846 2857 2889 2896 2932 2937 2944 2946 2957 2965 2998 3002 3004 3007 3015 3018 3019 3054 3265 3300", "structure_Å": "Ta1 0.00 0.00 1.26; C2 1.23 -2.73 4.07; H3 1.17 -3.71 4.56; H4 1.40 -1.96 4.83; H5 2.08 -2.73 3.37; C6 -0.08 -2.42 3.31; C7 -1.27 -2.41 4.28; H8 -2.21 -2.21 3.73; H9 -1.13 -1.62 5.03; H10 -1.37 -3.38 4.79; C11 -0.31 -3.55 2.25; H12 -1.21 -3.30 1.64; H13 -0.51 -4.52 2.73; H14 0.62 -3.69 1.65; N15 0.02 -1.15 2.66; C16 -2.34 4.31 2.66; H17 -3.32 4.76 2.92; H18 -1.59 4.68 3.37; H19 -2.05 4.69 1.65; N20 -2.33 2.86 2.62; H21 -2.95 2.53 1.87; C22 -2.68 2.25 3.90; H23 -2.72 1.16 3.78; H24 -3.65 2.60 4.31; H25 -1.90 2.48 4.64; C26 2.60 1.14 2.47; H27 3.39 1.92 2.49; H28 2.31 0.90 3.50; H29 3.02 0.25 1.99; N30 1.41 1.63 1.72; C31 0.87 2.78 2.48; H32 1.64 3.57 2.57; H33 0.00 3.20 1.97; H34 0.57 2.46 3.49; N35 -2.06 -0.26 0.67; H36 -2.34 -1.10 1.20; Ta(s) -1.13 -0.81 -1.28; Ta(s) -1.53 2.48 -0.92; Ta(s) 2.15 -1.29 -0.90; N(s) -0.08 1.04 -0.82; Ta(s) 1.86 2.05 -0.42; N(s) 0.37 -1.58 -0.01; Ta(s) -0.17 -3.50 -0.52; Ta(s) -3.81 0.27 -0.50"}}, "notes": ["Whatever has over nine atoms other than H is in a wider cell than the rest. Each energy is taken against its own cell's clean slab."], "run_times": ["a search for a fragment's poses with the learned potential PET-MAD (204 atoms): 2,647 s on 16 vCPUs (AMD EPYC).", "a search for a step's saddles with the learned potential PET-MAD (204 atoms): 4,158 s on 16 vCPUs (Intel Xeon).", "rev-vdW-DF2 search for a saddle and its ends in our DFT code, with the learned potential PET-MAD choosing the steps, 2 runs (204 atoms): 5,379 to 18,738 s each on 16 vCPUs (Intel Xeon).", "rev-vdW-DF2 relaxation of a slab in our DFT code (168 atoms): 202 s on 16 vCPUs (Intel Xeon).", "a run of our DFT code that needed more memory, 2 runs (168 to 204 atoms): 312 to 451 s each on 16 vCPUs (AMD EPYC).", "rev-vdW-DF2 single point on a slab in our DFT code, with a search for lower electronic states, 2 runs (168 to 204 atoms): 890 to 1,338 s each on 32 vCPUs (AMD EPYC, Intel Xeon).", "r²SCAN+rVV10 single point on a slab in our DFT code, with a search for lower electronic states, 2 runs (168 to 204 atoms): 824 to 1,000 s each on 16 vCPUs (Intel Xeon).", "optB88-vdW single point on a slab in our DFT code, with a search for lower electronic states, 2 runs (168 to 204 atoms): 270 to 496 s each on 16 vCPUs (AMD EPYC, Intel Xeon).", "RPBE single point on a slab in our DFT code, with a search for lower electronic states, 2 runs (168 to 204 atoms): 346 to 431 s each on 16 vCPUs (Intel Xeon).", "rev-vdW-DF2 single point on a slab in our DFT code, with a search for lower electronic states (168 atoms): 192 s on 16 vCPUs (AMD EPYC).", "searches for saddles and their ends with a learned potential, and not DFT (204 atoms): 43 s on one shared H100.", "rev-vdW-DF2 force constants of an adsorbate by finite differences in our DFT code, 6 runs (204 atoms): 4,379 to 12,256 s each on 16 vCPUs (AMD EPYC, Intel Xeon)."]}